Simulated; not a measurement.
{"material": "amorphous Ge₃₆Si₁₇As₁₆Te₃₁", "nominal_atomic_percent": {"As": 16.0, "Ge": 36.0, "Si": 17.0, "Te": 31.0}, "how_its_cells_were_made": "A learned potential (a NEP) cooled 6 melts of about 100 atoms (starting temperature 1200 K) at 0.7 K/ps, under 0.3 GPa, and another, PET-MAD, annealed them. VASP, in r²SCAN+rVV10 without spin, then relaxed each glass's atoms and volume at 0 K. The melts were cooled under a load, which was chosen to bring six trial glasses near their measured densities. So fast a quench leaves more disorder than a real glass has, and the composition may really crystallise or unmix.", "cell": "Number 1 of 6. One cell's values scatter about the glass's.", "atoms_in_the_cell": {"As": 16, "Ge": 36, "Si": 17, "Te": 31}, "structure": {"method": "A learned potential's quench, last relaxed in r²SCAN+rVV10 by our DFT code.", "cubic_cell_side_angstrom": 13.942, "positions_angstrom": {"As": [[6.29, 9.35, 13.28], [13.1, 12.62, 8.45], [13.05, 5.79, 4.63], [1.89, 0.74, 10.65], [4.41, 4.7, 4.12], [13.74, 10.53, 2.5], [3.39, 3.68, 12.59], [1.13, 0.86, 13.07], [13.63, 11.6, 12.09], [4.4, 2.72, 0.71], [10.3, 6.98, 12.92], [1.28, 4.71, 1.45], [13.06, 8.37, 1.55], [2.56, 13.51, 2.42], [4.04, 3.85, 6.37], [5.26, 11.52, 2.71]], "Ge": [[13.5, 4.46, 12.06], [7.52, 4.23, 8.03], [9.04, 11.32, 3.86], [9.05, 7.87, 10.15], [6.16, 12.91, 6.89], [11.65, 7.42, 3.41], [7.43, 2.93, 5.73], [4.17, 7.16, 4.53], [7.38, 3.19, 1.73], [6.08, 2.48, 11.9], [2.25, 10.25, 3.15], [9.5, 11.6, 11.18], [0.41, 13.46, 6.44], [8.32, 13.56, 10.14], [7.08, 9.92, 3.03], [13.94, 2.17, 4.06], [11.43, 4.47, 6.26], [13.35, 3.91, 9.59], [8.73, 7.03, 0.83], [3.73, 1.57, 5.55], [9.56, 4.04, 2.59], [5.41, 6.23, 8.84], [12.1, 0.69, 9.54], [11.33, 4.73, 13.25], [6.97, 5.35, 0.5], [3.3, 6.11, 13.0], [5.96, 13.59, 9.31], [7.06, 8.19, 8.5], [11.6, 9.02, 13.59], [0.25, 12.88, 1.35], [1.76, 6.98, 10.15], [9.56, 3.71, 11.65], [12.8, 9.33, 11.27], [7.83, 9.76, 11.49], [6.1, 0.81, 5.22], [1.79, 5.06, 6.69]], "Si": [[3.14, 0.68, 0.42], [6.35, 8.24, 4.48], [12.92, 0.27, 3.0], [12.77, 10.88, 4.62], [3.02, 3.49, 2.48], [4.91, 11.07, 0.34], [6.75, 4.33, 3.85], [13.37, 4.18, 2.88], [7.94, 9.24, 0.96], [3.85, 13.19, 10.58], [9.56, 6.39, 2.94], [6.57, 9.41, 6.49], [0.72, 12.57, 10.17], [11.56, 3.64, 1.46], [2.29, 1.6, 3.64], [1.18, 3.27, 13.43], [7.77, 6.41, 4.43]], "Te": [[2.1, 4.48, 9.37], [3.55, 7.33, 7.08], [7.18, 5.05, 11.75], [4.77, 6.72, 1.12], [0.63, 6.91, 12.58], [4.54, 10.94, 6.38], [5.58, 2.31, 9.3], [1.93, 7.56, 3.33], [2.7, 11.0, 10.0], [9.89, 10.84, 0.67], [9.92, 2.56, 4.75], [8.34, 11.35, 6.62], [10.84, 9.26, 5.1], [8.62, 1.25, 12.28], [8.83, 6.39, 6.73], [11.53, 13.11, 4.83], [10.74, 9.96, 9.49], [11.53, 13.17, 11.95], [6.82, 13.72, 2.87], [0.89, 10.74, 6.0], [12.17, 6.32, 8.95], [0.31, 8.44, 8.61], [13.52, 2.61, 6.6], [4.19, 7.72, 10.96], [2.92, 0.02, 7.47], [11.49, 1.16, 1.08], [6.09, 10.57, 9.76], [10.17, 3.91, 9.07], [2.58, 10.26, 0.23], [9.72, 0.44, 8.16], [5.04, 13.4, 12.98]]}}, "density": {"method": "The volume that VASP's r²SCAN+rVV10 gave after the learned potential's quench.", "known_error": "It was about 4% under the measured density in 32 chalcogenide glasses and films.", "g_per_cm3": 5.05}, "thermal_conductivity": {"method": "Calculated by the harmonic theory of Allen and Feldman, in r²SCAN+rVV10 without spin, by our plane-wave PAW DFT code. That relaxed the cell's atoms again at its volume, to 0.003 eV/Å, and found its force constants by perturbation theory, at 300 eV and Γ. They were interpolated to 4×4×4 wavevectors. The long-ranged forces of the Born charges are left out in this cell, where the filled and empty levels at that k-point, which may be a defect's, lie within 0.5 eV, and the levels there are smeared by 0.05 eV. A mode's diffusivity sums its couplings to the others by the heat flux, and we gave that sum's delta function a Gaussian's standard deviation of 0.43 meV, which is four spacings of the lower half of the modes. The modes have Bose–Einstein statistics, and the structure is frozen at every temperature. Anharmonicity, the long free paths of sound waves, any electrons' heat and a film's interfaces are left out.", "known_error": "It usually reads low, and it failed its check on changes. For about 35 chalcogenide glasses and films at room temperature, it gave a median of about 0.75 of the measured value, and 0.6 to 1.15 for eight in ten. Most bulk selenides read about 0.7, as did Ge₂Sb₂Te₅, the best-measured film, while one laboratory's films and two Te-rich glasses mostly read high. It followed the changes among bulk Ge–Ga–Se glasses, but among like tellurides it did worse than assuming none. Other temperatures are unchecked, and many such glasses soften or crystallise below 600 K.", "at_300_k_w_per_m_k": 0.189, "along_x_y_and_z_at_300_k_w_per_m_k": [0.201, 0.187, 0.18], "by_temperature_w_per_m_k": {"100 K": 0.171, "150 K": 0.181, "200 K": 0.186, "250 K": 0.188, "300 K": 0.189, "400 K": 0.19, "500 K": 0.191, "600 K": 0.191}}, "run_times": ["r²SCAN+rVV10 relaxation, perturbation theory and Allen–Feldman sums in our DFT code (100 atoms): 771 s on 16 vCPUs (AMD EPYC)."]}